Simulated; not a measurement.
{"formula": "Co2PdPt6", "space_group": "C2/m", "property": "magnetocrystalline anisotropy and orbital moments", "method": {"name": "r²SCAN with spin–orbit coupling, in the projected form, by second variation, summed by tetrahedra", "program": "dft", "known_error": "On 20 ferromagnetic metals in our tests, given their measured structures and orders, it had the measured easy direction for 16 and the anisotropy constant within a factor of two for 10, but another order can reverse its sign. r²SCAN has no unique form for spins that can tilt. On 60 random magnets with small cells, in the DFT code but with smearing, older PAW data and coarser k-meshes, the spin–orbit part in its multicollinear form, which we trust less, differed from the projected form's by a median of 21%, and had the other sign for 6. In the projected form, second variation came within 10% of self-consistent runs for 56 of the 58 of those that had both."}, "notes": ["The anisotropy field is 2K/M, the magnetic hardness is √(K/μ₀M²), and the bound on the energy product is for a coercivity as large as that field.", "With so heavy an element, second variation can be a third off a self-consistent result.", "The anisotropy is for 0 K, and includes the dipolar energy. We haven't tested the orbital moments against measurements.", "An element's sites are numbered as they come in the structure.", "The remaining notes are on the crystal's structure and ground state.", "r²SCAN puts the magnetic metals Cr, Fe and Co too low in energy beside many of their compounds, so one that has been made can seem unstable, most of all where that element is among its competing phases.", "r²SCAN can give a metal moments that are too large, or that the real one lacks, and can choose the wrong order."], "values": {"anisotropy_constant_MJ_per_m3": 1.45, "anisotropy_energy_meV_per_magnetic_atom": 0.59, "easy_axis": "[0.08 0 1]", "hard_axis": "[401]", "direction_is_clear_of_the_k_point_error": true, "anisotropy_field_T": 6.4, "magnetic_hardness_parameter": 2.36, "bound_on_the_energy_product_kJ_per_m3": 65, "spin_magnetisation_T": 0.57, "orbital_moments_μB": {"spins along [0.08 0 1]": {"Co": 0.065, "Pd": -0.011, "Pt1": 0.063, "Pt2": 0.064, "Pt3": 0.088}, "spins along b": {"Co": 0.066, "Pd": -0.005, "Pt1": 0.072, "Pt2": 0.058, "Pt3": 0.088}}}, "structure": {"cell": {"a": 8.659, "b": 3.874, "c": 8.214, "beta": 108.58}, "sites": [["Co", "4i", 0.332, 0, 0.778], ["Pd", "2a", 0, 0, 0], ["Pt", "4i", 0.0034, 0, 0.6716], ["Pt", "4i", 0.3297, 0, 0.4444], ["Pt", "4i", 0.3329, 0, 0.1083]], "relaxed_in": "r²SCAN", "starting_structure": "a calculated one from the Alexandria database"}, "ground_state": {"method": "r²SCAN", "program": "dft", "energy_above_hull_meV_per_atom": 39, "magnetic_order": "ferromagnetic"}, "notes_on_the_results": {"notes": ["Spin–orbit coupling is added to the collinear state by second variation. In r²SCAN the spin moments within atomic spheres are Co 2.28, Pd 0.30, Pt1 0.31, Pt2 0.30, Pt3 0.32 μB. The magnetic atoms are taken to be those of Co.", "The easiest direction is [0.08 0 1]. Spins along b cost 0.59 meV per magnetic atom more, and along [401], the hardest, 0.84. The barrier between the first two is K = 1.45 MJ/m³, to within about 0.18 from the k-points and how they are summed.", "In meV per magnetic atom, the energy along b less that along [0.08 0 1] is made of +0.59 from spin–orbit coupling in second variation with smearing, +0.00 from removing the smearing and +0.00 from the dipolar fields between the atoms (without a sample's shape). Half the change in each element's spin–orbit energy is Co −0.24, Pd −0.19, Pt +1.29. That splits what two elements cause together equally between them, and would add up to the first part if second order were exact. Here the shares add up to +0.87, which is far from it, so they are at best a rough guide to which element causes the anisotropy.", "Orbital moments are means over a site's atoms, projected on orthogonalised (Löwdin) atomic orbitals, in second variation, and positive where parallel to the atom's spin.", "The dipolar part is summed over the spin density of the run without spin–orbit coupling. It leaves out each atom's field on itself, taking an atom to be all the points that lie nearest to it.", "In its projected form, r²SCAN sees the spin density only along the direction that is being tested, so a tilt of the spins away from that direction has no exchange field.", "By the DFT code's own check, second variation's spin–orbit part may be off even in sign, through terms of higher order in the coupling or too coarse a k-mesh.", "The finest k-mesh has 8,100 points. The directions' energies are summed on it by tetrahedra, which have no smearing but converge more slowly with the k-mesh. The density, the spin and orbital moments and the elements' shares have a Gaussian smearing of 0.1 eV. The PAW data and the cutoff, of 627 eV, are the defaults of the DFT code."]}, "run_times": {"this_property": ["r²SCAN single point (9 atoms, 300 k-points, spin-polarised): 26 s on 8 vCPUs (Intel Xeon).", "NumPy and SciPy, dipolar sum over the spin density: 3 s on 8 vCPUs (Intel Xeon).", "r²SCAN single point with force-theorem magnetic anisotropy, continued from the converged state, 2 runs (9 atoms, 300 k-points, spin-polarised): 5.3 min (2,400-point k-mesh for the non-self-consistent bands) and 16 min (8,100-point k-mesh for the non-self-consistent bands) on 8 vCPUs (Intel Xeon).", "Together these used 2.9 vCPU-hours."]}}